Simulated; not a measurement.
{"property": "formation energy and charge levels of a defect in a 2D semiconductor or insulator", "host": "monolayer GaSe (GaSe type)", "formula": "GaSe", "defect": "Mg on a site of Ga", "symbol": "Mg_Ga", "series": ["Atoms on a site of Ga, in monolayer GaSe, with what is put in changing", "Monolayers with Mg on the site of a cation, with the host changing"], "method": "Plane-wave PAW DFT in our DFT code, on a free-standing monolayer that repeats only in its plane, with no symmetry and no vibrations. r²SCAN+rVV10 made 66 rough relaxations in a cell of 48 sites at one k-point, from different sites, remade bonds, random moves and net spins, and from the lowest neutral shapes among 120 relaxations in the learned potential PET-MAD and in another. r²SCAN+rVV10 relaxed the lowest few at each charge in the main cell of 144 sites at Γ, and HSE06, which has no dispersion here, relaxed the lowest few of those, and each charge's shape at the next. r²SCAN+rVV10 also tried HSE06's lowest. rev-vdW-DF2 relaxed only r²SCAN+rVV10's lowest, or failing that HSE06's. Each of these three functionals has its own lattice, which is held. Forces were brought under 0.025 eV/Å. The charges from −2 to +2 were tried. The screened hybrid is a single point on HSE06's structure. It is r²SCAN with a share of exact exchange that follows the sheet's calculated screening, from 13% at short range to 100% at long range. Spin–orbit coupling is only in the values that name it, which are single points with any moment along the normal. Each listed charge's lowest state in the main cell was tested by our DFT code's search for lower electronic states. A charged cell is corrected to a lone defect by our own form of the dielectric-slab correction (after Komsa and others, Phys. Rev. X 4, 031044), with r²SCAN+rVV10's static polarisabilities and the far atoms' potentials.", "lab_check_and_known_error": "This kind missed its lab check for levels, sites and ionisation energies, and passed it for the type of doping. The levels were measured by tunnelling in Mo and W dichalcogenides on substrates, while these sheets are free, and are themselves uncertain by 0.1 to 0.35 eV. With spin–orbit shifts added, HSE06's one-electron levels missed 21 measured depths by 0.30 eV on average (14% of the gap, against a mark of 10%), mostly by being shallower, and ordered 87% of clearly different pairs rightly. Its charge transition levels missed 12 by 0.29 eV (15%), the screened hybrid's by 0.27 (14%), and both ordered only 55% rightly. HSE06 had the measured type of doping in 24 of 26 cases, and the site, shape or spin in 10 of 14, some of them measured on thicker crystals, and two hosts' ionisation energies missed by 3% on average. Before doubtful measurements were set aside those were 25 of 29, 10 of 15 and, for three hosts, 6%. No formation energy was checked against a measurement. In r²SCAN+rVV10, and mostly in Mo and W dichalcogenides, a cell about twice as large moved formation energies and levels by 0.02 eV on average (under 1% of the mean energy or gap), though a shallow carrier's can move by 0.2. In that functional VASP repeated 49 formation energies to 0.02 eV on average (0.7% of their mean size), and 99 levels to under 0.01 eV (0.3% of the gap). In 59 cases from across this kind, a search with three times the starts found an HSE06 state that was over 0.1 eV lower (4% of a typical gap) at 10 of 195 charges, by up to 0.85 eV, though at none in a Mo or W dichalcogenide.", "definitions": "A defect counts as named while its guests stay near their sites and no other atom leaves its own by most of a bond. Other defects of the same atoms, such as swaps, weren't searched in full. Charge transition levels are thermodynamic, between the lowest shapes and spins found at each charge, and include the weakly screened energy of charging a sheet in vacuum. Of the band gaps, only the screened hybrid's and G₀W₀'s have that energy too, so a level just beyond another method's edge (a negative depth) can be inside a free sheet's gap. The screened hybrid's depths can be a few tenths of an eV too large, as its gap is mostly wider than G₀W₀'s and lacks spin–orbit coupling. A substrate or a dielectric would narrow the gap, and make donors and acceptors shallower. A carrier spreads over the cell if its mean weight on the outer half of the atoms is over 60% of that on all. A charge that is only such a carrier isn't counted, and a method that doesn't hold a charge has no value for its levels. A defect that is positive at mid-gap acts as a donor, and one that is negative as an acceptor, while a neutral one may still be a deep trap. There two charges are given where a level lies within 0.1 eV, and a neutral defect's spread carrier counts as given up. The screening length is 2π times the in-plane polarisability. One-electron levels are Kohn–Sham eigenvalues above that method's valence band, aligned by the far atoms with no charge correction. They're among the ten bands on either side of the last filled one, less those that spread over the cell. Without spin or spin–orbit coupling each holds two electrons. HSE06's solid reservoirs have r²SCAN+rVV10's cells, which are scaled to its own minimum unless they hold layers, chains or molecules. In a limit that is rich in one of the host's elements, the monolayer sets the other's, and no further compound is considered. A method in which the monolayer is unstable against its elements has no such limits. Heights count from the bent sheet, and nearest atoms are in Å from the defect's middle, with z along the normal. Moments are Hirshfeld's. A small v is a vacancy.", "notes": ["At the charge +2, r²SCAN+rVV10 didn't hold a further hole at the defect.", "At the charge -2, r²SCAN+rVV10 didn't hold a further electron at the defect."], "host_values": {"lattice_constants_Å": {"HSE06": [3.776], "r²SCAN+rVV10": [3.751], "rev-vdW-DF2": [3.793]}, "bonds_in_HSE06_Å": {"Ga–Ga": [2.46], "Ga–Se": [2.47]}, "band_gap_eV": {"HSE06": 2.85, "screened hybrid": 3.74, "r²SCAN+rVV10": 2.59, "rev-vdW-DF2": 1.86, "r²SCAN+rVV10 with spin–orbit coupling": 2.57, "G₀W₀ from r²SCAN, on HSE06's structure": 3.68}, "valence_band_from_the_vacuum_eV": {"HSE06": -6.31, "screened hybrid": -6.79, "r²SCAN+rVV10": -6.08, "rev-vdW-DF2": -6.02, "r²SCAN+rVV10 with spin–orbit coupling": -6.06}, "static_screening_length_in_r²SCAN+rVV10_Å": 37.5, "carriers_trapped_by_the_perfect_sheet": {"about": "In the same cells and methods, the sheet with no defect was searched for a pair of holes or of electrons that traps itself, from joined atoms and broken bonds, and in HSE06 for a single carrier, from a few distortions. A positive depth means that they are lower trapped than in the band, and a negative one that the state is metastable. No barrier to trapping was calculated, and none of this was checked against a measurement.", "states": [{"carriers": "two electrons", "structure_in_HSE06": "One Ga lies 0.44 Å inwards and 0.91 Å sideways from a site of Ga, with 2 Ga at 2.42 and 2.65 Å and 2 Se at 2.49 Å. From it, that site's other neighbours are 1 Se at 3.48 Å. One Ga lies 0.45 Å inwards and 0.92 Å sideways from a site of Ga, with 2 Ga at 2.42 and 2.65 Å and 2 Se at 2.48 and 2.50 Å. From it, that site's other neighbours are 1 Se at 3.50 Å. Those two sites are 4.51 Å apart.", "transition": "(0/-2)", "below_the_conduction_band_eV": {"HSE06": -0.55, "screened hybrid": -0.11, "r²SCAN+rVV10": -0.57}}, {"carriers": "a hole", "structure_in_HSE06": "No bond is made or broken. The largest moment is 0.08 μB, on Se.", "transition": "(+1/0)", "above_the_valence_band_eV": {"HSE06": -0.27, "screened hybrid": 0.17}}, {"carriers": "two holes", "structure_in_HSE06": "Of the host's atoms, these have drawn apart: Ga–Ga from 2.46 to 4.26 Å.", "transition": "(+2/0)", "above_the_valence_band_eV": {"HSE06": -0.57, "screened hybrid": -0.21, "r²SCAN+rVV10": -0.91}}]}, "formation_energy_eV_per_formula_unit": {"HSE06": -1.42, "r²SCAN+rVV10": -1.26, "rev-vdW-DF2": -1.06}}, "formation_energy_when_neutral_eV": {"from hcp Mg and solid Ga (Cmce)": {"HSE06": 0.27, "r²SCAN+rVV10": 0.2, "rev-vdW-DF2": 0.14}, "on the two limits": "They are lower bounds, since a guest's own compounds with the host's elements may form first, which can raise them by several eV.", "Ga-rich, with Mg from hcp Mg": {"HSE06": 0.27, "r²SCAN+rVV10": 0.2, "rev-vdW-DF2": 0.14}, "Se-rich, with Mg from hcp Mg": {"HSE06": -1.15, "r²SCAN+rVV10": -1.06, "rev-vdW-DF2": -0.92}}, "charge_with_the_Fermi_level_at_mid_gap": {"HSE06": "-1", "screened hybrid": "-1", "r²SCAN+rVV10": "-1", "rev-vdW-DF2": "-1"}, "charges_stable_within_the_gap": {"HSE06": [1, 0, -1], "screened hybrid": [1, 0, -1]}, "charge_transition_levels": [{"transition": "(+1/0)", "from_the_vacuum_eV": {"HSE06": -5.78, "screened hybrid": -5.94, "r²SCAN+rVV10": -5.98, "rev-vdW-DF2": -5.95, "r²SCAN+rVV10 with spin–orbit coupling": -5.98}, "above_the_valence_band_eV": {"HSE06": 0.53, "screened hybrid": 0.85, "r²SCAN+rVV10": 0.1, "rev-vdW-DF2": 0.07, "r²SCAN+rVV10 with spin–orbit coupling": 0.08}, "below_the_conduction_band_eV": {"HSE06": 2.31, "screened hybrid": 2.89, "r²SCAN+rVV10": 2.49, "rev-vdW-DF2": 1.79, "r²SCAN+rVV10 with spin–orbit coupling": 2.49}}, {"transition": "(0/-1)", "from_the_vacuum_eV": {"HSE06": -5.17, "screened hybrid": -5.18, "r²SCAN+rVV10": -5.16, "rev-vdW-DF2": -5.27, "r²SCAN+rVV10 with spin–orbit coupling": -5.16}, "above_the_valence_band_eV": {"HSE06": 1.15, "screened hybrid": 1.62, "r²SCAN+rVV10": 0.92, "rev-vdW-DF2": 0.75, "r²SCAN+rVV10 with spin–orbit coupling": 0.9}, "below_the_conduction_band_eV": {"HSE06": 1.7, "screened hybrid": 2.12, "r²SCAN+rVV10": 1.67, "rev-vdW-DF2": 1.11, "r²SCAN+rVV10 with spin–orbit coupling": 1.67}}], "agreement_of_the_methods": "HSE06, r²SCAN+rVV10 and rev-vdW-DF2 agree on the sign of the formation energy from the elements, and span 0.13 eV, or 48% of the largest. HSE06, screened hybrid, r²SCAN+rVV10 and rev-vdW-DF2 agree on its charge at mid-gap. From the vacuum, the 4 functionals' (+1/0) levels span 0.20 eV, or 7% of HSE06's gap. From the vacuum, the 4 functionals' (0/-1) levels span 0.11 eV, or 4% of HSE06's gap.", "states": [{"charge": 1, "method": "HSE06", "net_spin_μB": 0, "structure": "One Mg lies 1.11 Å outwards from a site of Ga, with 3 Se at 2.46 Å. From it, that site's other neighbours are 1 Ga at 4.41 Å.", "Bader_charges_e": ["Mg +1.60"], "one_electron_levels_in_the_gap_eV": {"HSE06": ["2.37: empty, 51% on Ga, 41% on Se, 8% on Mg", "2.58: empty, 53% on Ga, 46% on Se"], "r²SCAN+rVV10 with spin–orbit coupling": ["1.68 (×2): empty", "2.26 (×2): empty"]}, "charge_correction_eV": 0.76, "nearest_atoms": ["Mg 0.00 0.00 2.34", "Se 0.00 2.45 2.54", "Se 2.13 -1.23 2.54", "Se -2.13 -1.23 2.54", "Ga 0.00 0.00 -2.07"]}, {"charge": 0, "method": "HSE06", "net_spin_μB": 1, "structure": "One Mg lies 0.32 Å outwards from a site of Ga, with 3 Se at 2.51 Å and 1 Ga at 2.95 Å.", "largest_moments_μB": ["Ga 0.35", "Mg 0.14", "Se 0.11", "Se 0.11", "Se 0.11"], "Bader_charges_e": ["Mg +1.57"], "one_electron_levels_in_the_gap_eV": {"HSE06": ["0.10: up, filled, 60% on Se, 33% on Ga, 7% on Mg", "1.41: down, empty, 46% on Se, 40% on Ga, 15% on Mg"], "r²SCAN+rVV10 with spin–orbit coupling": ["0.07: filled", "0.93: empty"]}, "nearest_atoms": ["Mg 0.00 0.00 1.59", "Se 0.00 2.35 2.48", "Se -2.04 -1.18 2.48", "Se 2.04 -1.18 2.48", "Ga 0.00 0.00 -1.35", "Ga 1.89 3.31 1.29", "Ga -1.92 -3.29 1.29", "Ga -3.81 -0.02 1.29", "Ga -1.89 3.31 1.29", "Ga 1.92 -3.29 1.29", "Ga 3.81 -0.01 1.29"]}, {"charge": -1, "method": "HSE06", "net_spin_μB": 0, "structure": "One Mg lies 0.29 Å outwards from a site of Ga, with 3 Se at 2.56 Å and 1 Ga at 2.65 Å.", "Bader_charges_e": ["Mg +1.58"], "one_electron_levels_in_the_gap_eV": {"HSE06": ["0.07 (×2): filled, 64% on Se, 36% on Ga", "0.37: filled, 55% on Se, 34% on Ga, 10% on Mg"], "r²SCAN+rVV10 with spin–orbit coupling": ["0.06 (×4): filled", "0.37 (×2): filled"]}, "charge_correction_eV": 0.74, "nearest_atoms": ["Mg 0.00 0.00 1.57", "Ga 0.00 0.00 -1.07", "Se 0.00 2.35 2.58", "Se -2.04 -1.18 2.58", "Se 2.04 -1.18 2.58", "Ga 1.83 3.26 1.27", "Ga -1.84 3.26 1.28", "Ga -1.91 -3.22 1.28", "Ga -3.75 -0.04 1.28", "Ga 1.91 -3.23 1.28", "Ga 3.75 -0.04 1.28"]}], "run_times": ["r²SCAN+rVV10 single point in our DFT code (48 atoms): 17 s on 4 vCPUs (AMD EPYC).", "r²SCAN+rVV10 rough relaxations of the search, up to eight in turn, in our DFT code, 16 runs (48 atoms): 77 to 1,614 s each on 4 vCPUs (AMD EPYC, Intel Xeon).", "relaxations with a learned potential, and not DFT (48 atoms): 7 s on one shared H100.", "relaxations with the learned potential PET-MAD, and not DFT (48 atoms): 58 s on 16 vCPUs (Intel Xeon).", "r²SCAN+rVV10 single point in our DFT code, 5 runs (144 atoms): 64 to 339 s each on 16 vCPUs (AMD EPYC, Intel Xeon).", "r²SCAN+rVV10 relaxation in our DFT code, 7 runs (144 atoms): 111 to 639 s each on 16 vCPUs (AMD EPYC, Intel Xeon).", "HSE06 single point in our DFT code (144 atoms): 14 s on one H200.", "HSE06 relaxation in our DFT code, 7 runs (144 atoms): 16 to 33 s each on one H100.", "HSE06 search for a lower electronic state in our DFT code, 3 runs (144 atoms): 49 to 70 s each on one H100.", "r²SCAN+rVV10 search for a lower electronic state in our DFT code, 3 runs (144 atoms): 369 to 534 s each on 16 vCPUs (AMD EPYC, AMD EPYC 9755, Intel Xeon).", "screened hybrid single point in our DFT code (144 atoms): 48 s on one H200.", "screened hybrid single point with a search for a lower electronic state in our DFT code, 3 runs (144 atoms): 67 to 140 s each on one H100.", "rev-vdW-DF2 single point in our DFT code (144 atoms): 47 s on 16 vCPUs (AMD EPYC).", "rev-vdW-DF2 relaxation with a search for a lower electronic state in our DFT code, 3 runs (144 atoms): 187 to 379 s each on 16 vCPUs (AMD EPYC, Intel Xeon).", "r²SCAN+rVV10 spin–orbit single point in our DFT code (144 atoms): 16 s on one H200.", "r²SCAN+rVV10 spin–orbit single point with a search for a lower electronic state in our DFT code, 3 runs (144 atoms): 19 to 46 s each on one H100."]}